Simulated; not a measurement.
{"material": "amorphous Y₀.₈Si₀.₂O₁.₆ on GaN", "family": "amorphous insulators on GaN and silicon carbide", "design": {"channel": "GaN", "host": "Y", "guest": "Si", "share": 0.2, "nitrogen": 0}, "what": "one periodic stack of amorphous Y₀.₈Si₀.₂O₁.₆ and GaN(0001), with two interfaces", "formula": "Ga120Y32H18N120O73Si8", "method": "Quenched from the melt with the learned potential PET-MAD, and partly relaxed in r²SCAN with the channel's inner planes held. The barriers use this stack's line-up, HSE06 edges for the channel, and dielectric-dependent PBE0 edges for the vibrating glass. The channel is two mirrored halves, whose backs are capped with hydrogen and face each other across a gap.", "check_against_measurements": {"summary": "Barriers for holes were compared with 18 photoemission values from three groups, mostly of simple oxides on GaN. A change of insulator within one group's values was 0.63 eV off, against 1.03 eV for predicting no change, but among the metal oxides alone it was hardly better than predicting no change. Barriers for electrons failed the same check (1.6 eV off, no better than no change), and oxynitrides, the interface's own dipole and the other properties are unchecked.", "properties": {"barrier for holes": {"bar": "missed, with an error in a change of 0.63 eV, where 0.5 was allowed and predicting no change gives 1.03", "least_change_taken_as_resolved": "0.65 eV"}}, "failed": {"barrier for electrons": "an error in a change of 1.63 eV, against a bar of 0.50 and 1.60 for predicting no change"}}, "known_limit": "Against 12 measured cases on GaN and SiC, ten of this method's conduction edges were within about 0.8 eV, as often high as low. MgO's was about 3 eV too low, and that of an oxide of Al and Ti 1.5 eV too high. So a change in the barrier for electrons between insulators was no better than predicting none.", "caveats": ["By our own rule, a cell is partly crystallised if its cations' strongest Bragg peak is over half a perfect crystal's. Glassy ones have 0.15 to 0.4 of it, and some lie between.", "The hybrid's gaps of these glasses can miss those of real films by about 2 eV either way. Silica's is 9.9 eV against a measured 8.9 (Afanas'ev and Stesmans, 2000), and MgO's barriers on GaN are 2.3 eV for holes and 0.1 for electrons, against a measured 1.2 and 2.8 (Supardan and colleagues, 2019)."], "quench_ps": 13.8, "partly_crystallised": false, "strongest_bragg_peak_of_the_cations": 0.276, "barriers_ev": {"electrons": 3.074, "holes": 0.044}, "r2scan_gap_at_one_k_point_ev": 1.312, "largest_force_left_ev_angstrom": 0.17, "structure_from_learned_potential": {"lattice_angstrom": [[9.567, 5.524, 0.0], [-9.567, 5.524, 0.0], [0.0, 0.0, 46.303]], "sites_fractional": [["Ga", 0.9925, 0.4957, 0.6071], ["Ga", 0.1623, 0.8285, 0.6034], ["Ga", 0.0019, 0.9964, 0.6057], ["Ga", 0.1589, 0.3299, 0.6076], ["Ga", 0.3328, 0.6666, 0.6057], ["Ga", 0.3325, 0.1673, 0.6046], ["Ga", 0.4911, 0.4967, 0.6055], ["Ga", 0.6669, 0.8316, 0.6054], ["Ga", 0.4964, 0.997, 0.6049], ["Ga", 0.6602, 0.3304, 0.6054], ["Ga", 0.8177, 0.6523, 0.6092], ["Ga", 0.8314, 0.1653, 0.607], ["N", 0.1637, 0.6615, 0.5929], ["N", 0.3312, 0.9977, 0.5911], ["N", 0.1639, 0.1661, 0.5919], ["N", 0.326, 0.4976, 0.5928], ["N", 0.4987, 0.8314, 0.5915], ["N", 0.4961, 0.3329, 0.5913], ["N", 0.6605, 0.6629, 0.5923], ["N", 0.835, 0.9986, 0.593], ["N", 0.6632, 0.1646, 0.5927], ["N", 0.8274, 0.4958, 0.5923], ["N", 0.9886, 0.8221, 0.5934], ["N", 0.9951, 0.3323, 0.5924], ["Ga", 0.1662, 0.6652, 0.55], ["Ga", 0.3337, 0.0002, 0.5493], ["Ga", 0.1663, 0.1671, 0.5499], ["Ga", 0.3322, 0.4993, 0.5501], ["Ga", 0.4999, 0.833, 0.5495], ["Ga", 0.4998, 0.3334, 0.5494], ["Ga", 0.6665, 0.6661, 0.5502], ["Ga", 0.8338, 0.0002, 0.5502], ["Ga", 0.6667, 0.1668, 0.5501], ["Ga", 0.8328, 0.5, 0.5502], ["Ga", 0.9972, 0.8312, 0.5503], ["Ga", 0.9996, 0.3335, 0.5503], ["N", 0.0, 0.5, 0.536], ["N", 0.1667, 0.8333, 0.536], ["N", 0.0, 0.0, 0.536], ["N", 0.1667, 0.3333, 0.536], ["N", 0.3333, 0.6667, 0.536], ["N", 0.3333, 0.1667, 0.536], ["N", 0.5, 0.5, 0.536], ["N", 0.6667, 0.8333, 0.536], ["N", 0.5, 0.0, 0.536], ["N", 0.6667, 0.3333, 0.536], ["N", 0.8333, 0.6667, 0.536], ["N", 0.8333, 0.1667, 0.536], ["Ga", 0.0, 0.5, 0.4938], ["Ga", 0.1667, 0.8333, 0.4938], ["Ga", 0.0, 0.0, 0.4938], ["Ga", 0.1667, 0.3333, 0.4938], ["Ga", 0.3333, 0.6667, 0.4938], ["Ga", 0.3333, 0.1667, 0.4938], ["Ga", 0.5, 0.5, 0.4938], ["Ga", 0.6667, 0.8333, 0.4938], ["Ga", 0.5, 0.0, 0.4938], ["Ga", 0.6667, 0.3333, 0.4938], ["Ga", 0.8333, 0.6667, 0.4938], ["Ga", 0.8333, 0.1667, 0.4938], ["N", 0.1667, 0.6667, 0.48], ["N", 0.3333, 1.0, 0.48], ["N", 0.1667, 0.1667, 0.48], ["N", 0.3333, 0.5, 0.48], ["N", 0.5, 0.8333, 0.48], ["N", 0.5, 0.3333, 0.48], ["N", 0.6667, 0.6667, 0.48], ["N", 0.8333, 1.0, 0.48], ["N", 0.6667, 0.1667, 0.48], ["N", 0.8333, 0.5, 0.48], ["N", 0.0, 0.8333, 0.48], ["N", 1.0, 0.3333, 0.48], ["Ga", 0.1667, 0.6667, 0.4377], ["Ga", 0.3333, 1.0, 0.4377], ["Ga", 0.1667, 0.1667, 0.4377], ["Ga", 0.3333, 0.5, 0.4377], ["Ga", 0.5, 0.8333, 0.4377], ["Ga", 0.5, 0.3333, 0.4377], ["Ga", 0.6667, 0.6667, 0.4377], ["Ga", 0.8333, 1.0, 0.4377], ["Ga", 0.6667, 0.1667, 0.4377], ["Ga", 0.8333, 0.5, 0.4377], ["Ga", 0.0, 0.8333, 0.4377], ["Ga", 1.0, 0.3333, 0.4377], ["N", 0.0, 0.5, 0.4239], ["N", 0.1667, 0.8333, 0.4239], ["N", 0.0, 0.0, 0.4239], ["N", 0.1667, 0.3333, 0.4239], ["N", 0.3333, 0.6667, 0.4239], ["N", 0.3333, 0.1667, 0.4239], ["N", 0.5, 0.5, 0.4239], ["N", 0.6667, 0.8333, 0.4239], ["N", 0.5, 0.0, 0.4239], ["N", 0.6667, 0.3333, 0.4239], ["N", 0.8333, 0.6667, 0.4239], ["N", 0.8333, 0.1667, 0.4239], ["Ga", 0.0, 0.5, 0.3816], ["Ga", 0.1667, 0.8333, 0.3816], ["Ga", 0.0, 0.0, 0.3816], ["Ga", 0.1667, 0.3333, 0.3816], ["Ga", 0.3333, 0.6667, 0.3816], ["Ga", 0.3333, 0.1667, 0.3816], ["Ga", 0.5, 0.5, 0.3816], ["Ga", 0.6667, 0.8333, 0.3816], ["Ga", 0.5, 0.0, 0.3816], ["Ga", 0.6667, 0.3333, 0.3816], ["Ga", 0.8333, 0.6667, 0.3816], ["Ga", 0.8333, 0.1667, 0.3816], ["N", 0.1667, 0.6667, 0.3678], ["N", 0.3333, 1.0, 0.3678], ["N", 0.1667, 0.1667, 0.3678], ["N", 0.3333, 0.5, 0.3678], ["N", 0.5, 0.8333, 0.3678], ["N", 0.5, 0.3333, 0.3678], ["N", 0.6667, 0.6667, 0.3678], ["N", 0.8333, 1.0, 0.3678], ["N", 0.6667, 0.1667, 0.3678], ["N", 0.8333, 0.5, 0.3678], ["N", 0.0, 0.8333, 0.3678], ["N", 1.0, 0.3333, 0.3678], ["H", 0.3333, 1.0, 0.3457], ["H", 0.1667, 0.1667, 0.3457], ["H", 0.3333, 0.5, 0.3457], ["H", 0.5, 0.8333, 0.3457], ["H", 0.6667, 0.6667, 0.3457], ["H", 0.6667, 0.1667, 0.3457], ["H", 0.8333, 0.5, 0.3457], ["H", 0.0, 0.8333, 0.3457], ["H", 1.0, 0.3333, 0.3457], ["Ga", 0.0097, 0.5051, 0.9996], ["Ga", 0.1704, 0.8378, 0.0004], ["Ga", 0.0021, 0.0038, 0.9997], ["Ga", 0.1677, 0.3383, 0.0008], ["Ga", 0.3381, 0.6729, 0.9993], ["Ga", 0.3381, 0.1635, 0.9998], ["Ga", 0.4999, 0.4984, 0.0089], ["Ga", 0.6645, 0.822, 0.9991], ["Ga", 0.5088, 0.0016, 0.0019], ["Ga", 0.6712, 0.3489, 0.9978], ["Ga", 0.8433, 0.6701, 0.9998], ["Ga", 0.8348, 0.1766, 0.9988], ["N", 0.1718, 0.672, 0.0138], ["N", 0.3388, 0.9999, 0.0143], ["N", 0.1712, 0.1711, 0.0125], ["N", 0.3351, 0.5035, 0.0145], ["N", 0.5047, 0.8305, 0.0146], ["N", 0.5002, 0.3318, 0.0146], ["N", 0.6722, 0.6625, 0.0144], ["N", 0.8309, 0.0009, 0.0114], ["N", 0.6698, 0.179, 0.0133], ["N", 0.844, 0.5057, 0.0136], ["N", 0.0035, 0.8392, 0.0148], ["N", 0.0026, 0.3361, 0.0143], ["Ga", 0.1669, 0.6674, 0.0559], ["Ga", 0.3338, 0.9994, 0.0563], ["Ga", 0.1672, 0.167, 0.0556], ["Ga", 0.3316, 0.5007, 0.0572], ["Ga", 0.5003, 0.8325, 0.0563], ["Ga", 0.5005, 0.3307, 0.0571], ["Ga", 0.6698, 0.6686, 0.0572], ["Ga", 0.833, 0.0006, 0.055], ["Ga", 0.6676, 0.169, 0.0556], ["Ga", 0.835, 0.5006, 0.0557], ["Ga", 0.0008, 0.8342, 0.0563], ["Ga", 0.9995, 0.3335, 0.0563], ["N", 0.0, 0.5, 0.0699], ["N", 0.1667, 0.8333, 0.0699], ["N", 0.0, 0.0, 0.0699], ["N", 0.1667, 0.3333, 0.0699], ["N", 0.3333, 0.6667, 0.0699], ["N", 0.3333, 0.1667, 0.0699], ["N", 0.5, 0.5, 0.0699], ["N", 0.6667, 0.8333, 0.0699], ["N", 0.5, 0.0, 0.0699], ["N", 0.6667, 0.3333, 0.0699], ["N", 0.8333, 0.6667, 0.0699], ["N", 0.8333, 0.1667, 0.0699], ["Ga", 0.0, 0.5, 0.1122], ["Ga", 0.1667, 0.8333, 0.1122], ["Ga", 0.0, 0.0, 0.1122], ["Ga", 0.1667, 0.3333, 0.1122], ["Ga", 0.3333, 0.6667, 0.1122], ["Ga", 0.3333, 0.1667, 0.1122], ["Ga", 0.5, 0.5, 0.1122], ["Ga", 0.6667, 0.8333, 0.1122], ["Ga", 0.5, 0.0, 0.1122], ["Ga", 0.6667, 0.3333, 0.1122], ["Ga", 0.8333, 0.6667, 0.1122], ["Ga", 0.8333, 0.1667, 0.1122], ["N", 0.1667, 0.6667, 0.126], ["N", 0.3333, 1.0, 0.126], ["N", 0.1667, 0.1667, 0.126], ["N", 0.3333, 0.5, 0.126], ["N", 0.5, 0.8333, 0.126], ["N", 0.5, 0.3333, 0.126], ["N", 0.6667, 0.6667, 0.126], ["N", 0.8333, 1.0, 0.126], ["N", 0.6667, 0.1667, 0.126], ["N", 0.8333, 0.5, 0.126], ["N", 0.0, 0.8333, 0.126], ["N", 1.0, 0.3333, 0.126], ["Ga", 0.1667, 0.6667, 0.1683], ["Ga", 0.3333, 1.0, 0.1683], ["Ga", 0.1667, 0.1667, 0.1683], ["Ga", 0.3333, 0.5, 0.1683], ["Ga", 0.5, 0.8333, 0.1683], ["Ga", 0.5, 0.3333, 0.1683], ["Ga", 0.6667, 0.6667, 0.1683], ["Ga", 0.8333, 1.0, 0.1683], ["Ga", 0.6667, 0.1667, 0.1683], ["Ga", 0.8333, 0.5, 0.1683], ["Ga", 0.0, 0.8333, 0.1683], ["Ga", 1.0, 0.3333, 0.1683], ["N", 0.0, 0.5, 0.1821], ["N", 0.1667, 0.8333, 0.1821], ["N", 0.0, 0.0, 0.1821], ["N", 0.1667, 0.3333, 0.1821], ["N", 0.3333, 0.6667, 0.1821], ["N", 0.3333, 0.1667, 0.1821], ["N", 0.5, 0.5, 0.1821], ["N", 0.6667, 0.8333, 0.1821], ["N", 0.5, 0.0, 0.1821], ["N", 0.6667, 0.3333, 0.1821], ["N", 0.8333, 0.6667, 0.1821], ["N", 0.8333, 0.1667, 0.1821], ["Ga", 0.0, 0.5, 0.2244], ["Ga", 0.1667, 0.8333, 0.2244], ["Ga", 0.0, 0.0, 0.2244], ["Ga", 0.1667, 0.3333, 0.2244], ["Ga", 0.3333, 0.6667, 0.2244], ["Ga", 0.3333, 0.1667, 0.2244], ["Ga", 0.5, 0.5, 0.2244], ["Ga", 0.6667, 0.8333, 0.2244], ["Ga", 0.5, 0.0, 0.2244], ["Ga", 0.6667, 0.3333, 0.2244], ["Ga", 0.8333, 0.6667, 0.2244], ["Ga", 0.8333, 0.1667, 0.2244], ["N", 0.1667, 0.6667, 0.2382], ["N", 0.3333, 1.0, 0.2382], ["N", 0.1667, 0.1667, 0.2382], ["N", 0.3333, 0.5, 0.2382], ["N", 0.5, 0.8333, 0.2382], ["N", 0.5, 0.3333, 0.2382], ["N", 0.6667, 0.6667, 0.2382], ["N", 0.8333, 1.0, 0.2382], ["N", 0.6667, 0.1667, 0.2382], ["N", 0.8333, 0.5, 0.2382], ["N", 0.0, 0.8333, 0.2382], ["N", 1.0, 0.3333, 0.2382], ["H", 0.3333, 1.0, 0.2602], ["H", 0.1667, 0.1667, 0.2602], ["H", 0.3333, 0.5, 0.2602], ["H", 0.5, 0.8333, 0.2602], ["H", 0.6667, 0.6667, 0.2602], ["H", 0.6667, 0.1667, 0.2602], ["H", 0.8333, 0.5, 0.2602], ["H", 0.0, 0.8333, 0.2602], ["H", 1.0, 0.3333, 0.2602], ["O", 0.3154, 0.6456, 0.9604], ["O", 0.2452, 0.488, 0.7809], ["Y", 0.6418, 0.5813, 0.936], ["Si", 0.9673, 0.5181, 0.6801], ["O", 0.6808, 0.3479, 0.8524], ["O", 0.4584, 0.6544, 0.8623], ["Y", 0.6748, 0.1794, 0.675], ["Y", 0.752, 0.2176, 0.7437], ["Y", 0.0602, 0.7241, 0.8151], ["Y", 0.9821, 0.1386, 0.674], ["Si", 0.9165, 0.7048, 0.8924], ["O", 0.3014, 0.9168, 0.8983], ["Y", 0.0568, 0.86, 0.7239], ["O", 0.5732, 0.4313, 0.6928], ["O", 0.1782, 0.2617, 0.7025], ["O", 0.6533, 0.7771, 0.9599], ["O", 0.1555, 0.8553, 0.961], ["O", 0.5404, 0.6233, 0.7998], ["O", 0.9722, 0.4907, 0.8241], ["O", 0.874, 0.7174, 0.9605], ["O", 0.2465, 0.742, 0.8452], ["Y", 0.1883, 0.9911, 0.8721], ["O", 0.4696, 0.8534, 0.7978], ["O", 0.1977, 0.7042, 0.7829], ["Si", 0.1878, 0.9998, 0.6554], ["Si", 0.5149, 0.2939, 0.8475], ["Y", 0.4026, 0.889, 0.7547], ["O", 0.0077, 0.8485, 0.9136], ["O", 0.3367, 0.5745, 0.7234], ["O", 0.9235, 0.7089, 0.7554], ["O", 0.8308, 0.3906, 0.6959], ["O", 0.1763, 0.8541, 0.6431], ["O", 0.4276, 0.4459, 0.9239], ["Y", 0.2856, 0.4617, 0.6805], ["Y", 0.0407, 0.499, 0.8696], ["Y", 0.3386, 0.6418, 0.8153], ["O", 0.5468, 0.1514, 0.7132], ["O", 0.9723, 0.658, 0.6942], ["O", 0.8397, 0.9581, 0.7633], ["Y", 0.7635, 0.5402, 0.7243], ["Y", 0.8294, 0.373, 0.9318], ["Si", 0.519, 0.8384, 0.6572], ["O", 0.4077, 0.3216, 0.753], ["O", 0.9279, 0.5731, 0.9043], ["O", 0.9354, 0.9636, 0.7075], ["O", 0.5305, 0.9815, 0.9638], ["O", 0.8115, 0.123, 0.7052], ["O", 0.7483, 0.5976, 0.6469], ["Y", 0.2838, 0.1601, 0.7865], ["Y", 0.6992, 0.9812, 0.8003], ["O", 0.221, 0.9844, 0.6888], ["O", 0.3654, 0.6963, 0.6475], ["Y", 0.704, 0.982, 0.9416], ["O", 0.6587, 0.67, 0.7388], ["O", 0.507, 0.9752, 0.6455], ["O", 0.2225, 0.7847, 0.7255], ["O", 0.3207, 0.1411, 0.644], ["Y", 0.6541, 0.6574, 0.8435], ["Y", 0.3195, 0.4328, 0.8783], ["O", 0.0211, 0.0007, 0.959], ["Y", 0.2498, 0.2442, 0.936], ["O", 0.0981, 0.1818, 0.7904], ["O", 0.037, 0.5015, 0.9593], ["O", 0.1193, 0.5355, 0.6907], ["Y", 0.6756, 0.1705, 0.876], ["Y", 0.4092, 0.9975, 0.8202], ["Y", 0.0333, 0.144, 0.7442], ["O", 0.5057, 0.8464, 0.6916], ["O", 0.1828, 0.0604, 0.745], ["O", 0.7931, 0.2118, 0.7982], ["Y", 0.4367, 0.0509, 0.9315], ["Y", 0.2516, 0.7767, 0.6815], ["O", 0.8282, 0.1619, 0.6462], ["O", 0.1737, 0.4307, 0.8455], ["O", 0.1737, 0.367, 0.9606], ["O", 0.1895, 0.5088, 0.9109], ["Y", 0.7798, 0.7491, 0.781], ["O", 0.4835, 0.417, 0.8555], ["O", 0.7529, 0.6684, 0.894], ["O", 0.0434, 0.0008, 0.6463], ["O", 0.1972, 0.9696, 0.8238], ["O", 0.6886, 0.4335, 0.9622], ["O", 0.8302, 0.1924, 0.9594], ["O", 0.77, 0.8573, 0.8231], ["O", 0.4721, 0.4668, 0.6457], ["Y", 0.0405, 0.3322, 0.8024], ["O", 0.9889, 0.3285, 0.753], ["O", 0.6258, 0.3254, 0.6457], ["O", 0.4948, 0.2576, 0.8131], ["O", 0.3957, 0.0472, 0.7758], ["O", 0.9747, 0.5186, 0.6456], ["Si", 0.6086, 0.4589, 0.6584], ["O", 0.6516, 0.8321, 0.6454], ["Y", 0.443, 0.526, 0.7576], ["Y", 0.7148, 0.895, 0.7214], ["Si", 0.0176, 0.8546, 0.9487], ["O", 0.9986, 0.7635, 0.8625], ["O", 0.1425, 0.3275, 0.6467], ["Y", 0.7535, 0.3983, 0.8055], ["O", 0.2095, 0.189, 0.8923], ["O", 0.6286, 0.9871, 0.752], ["O", 0.3576, 0.1631, 0.9606], ["O", 0.8067, 0.6177, 0.8141], ["O", 0.5879, 0.9725, 0.9061], ["O", 0.4277, 0.1422, 0.8631], ["O", 0.7379, 0.3998, 0.7579], ["Si", 0.1828, 0.5123, 0.9459], ["Y", 0.15, 0.5549, 0.7446], ["O", 0.5717, 0.9894, 0.8469], ["Y", 0.4215, 0.8231, 0.8774], ["Y", 0.3764, 0.199, 0.7151], ["O", 0.6212, 0.2327, 0.9165], ["O", 0.8875, 0.3068, 0.8909]]}, "structure_after_r2scan": {"lattice_angstrom": [[9.567, 5.524, 0.0], [-9.567, 5.524, 0.0], [0.0, 0.0, 46.303]], "sites_fractional": [["Ga", 0.9938, 0.4967, 0.6073], ["Ga", 0.1637, 0.8303, 0.6035], ["Ga", 0.0032, 0.9979, 0.6058], ["Ga", 0.1605, 0.3317, 0.6071], ["Ga", 0.3348, 0.6693, 0.6064], ["Ga", 0.3335, 0.1685, 0.6046], ["Ga", 0.4936, 0.4978, 0.6056], ["Ga", 0.6674, 0.8327, 0.6057], ["Ga", 0.498, 0.999, 0.6048], ["Ga", 0.6618, 0.3315, 0.6058], ["Ga", 0.8202, 0.6544, 0.6092], ["Ga", 0.8326, 0.1665, 0.6071], ["N", 0.1653, 0.6631, 0.5931], ["N", 0.3323, 0.999, 0.591], ["N", 0.1652, 0.1673, 0.5917], ["N", 0.329, 0.5006, 0.593], ["N", 0.4996, 0.8329, 0.5915], ["N", 0.4977, 0.3339, 0.5913], ["N", 0.6621, 0.6645, 0.5924], ["N", 0.8359, 0.9993, 0.593], ["N", 0.6647, 0.1663, 0.5925], ["N", 0.829, 0.497, 0.5923], ["N", 0.9904, 0.8238, 0.5932], ["N", 0.9962, 0.3338, 0.5922], ["Ga", 0.1665, 0.6653, 0.5503], ["Ga", 0.3339, 0.0004, 0.5494], ["Ga", 0.1664, 0.1673, 0.5499], ["Ga", 0.3326, 0.4999, 0.5504], ["Ga", 0.5, 0.8331, 0.5497], ["Ga", 0.5, 0.3335, 0.5496], ["Ga", 0.6667, 0.6664, 0.5504], ["Ga", 0.834, 0.0003, 0.5504], ["Ga", 0.667, 0.1672, 0.5502], ["Ga", 0.833, 0.5001, 0.5504], ["Ga", 0.9972, 0.8313, 0.5504], ["Ga", 0.9995, 0.3337, 0.5504], ["N", 0.0, 0.5, 0.536], ["N", 0.1667, 0.8333, 0.536], ["N", 0.0, 0.0, 0.536], ["N", 0.1667, 0.3333, 0.536], ["N", 0.3333, 0.6667, 0.536], ["N", 0.3333, 0.1667, 0.536], ["N", 0.5, 0.5, 0.536], ["N", 0.6667, 0.8333, 0.536], ["N", 0.5, 0.0, 0.536], ["N", 0.6667, 0.3333, 0.536], ["N", 0.8333, 0.6667, 0.536], ["N", 0.8333, 0.1667, 0.536], ["Ga", 0.0, 0.5, 0.4938], ["Ga", 0.1667, 0.8333, 0.4938], ["Ga", 0.0, 0.0, 0.4938], ["Ga", 0.1667, 0.3333, 0.4938], ["Ga", 0.3333, 0.6667, 0.4938], ["Ga", 0.3333, 0.1667, 0.4938], ["Ga", 0.5, 0.5, 0.4938], ["Ga", 0.6667, 0.8333, 0.4938], ["Ga", 0.5, 0.0, 0.4938], ["Ga", 0.6667, 0.3333, 0.4938], ["Ga", 0.8333, 0.6667, 0.4938], ["Ga", 0.8333, 0.1667, 0.4938], ["N", 0.1667, 0.6667, 0.48], ["N", 0.3333, 1.0, 0.48], ["N", 0.1667, 0.1667, 0.48], ["N", 0.3333, 0.5, 0.48], ["N", 0.5, 0.8333, 0.48], ["N", 0.5, 0.3333, 0.48], ["N", 0.6667, 0.6667, 0.48], ["N", 0.8333, 1.0, 0.48], ["N", 0.6667, 0.1667, 0.48], ["N", 0.8333, 0.5, 0.48], ["N", 0.0, 0.8333, 0.48], ["N", 1.0, 0.3333, 0.48], ["Ga", 0.1667, 0.6667, 0.4377], ["Ga", 0.3333, 1.0, 0.4377], ["Ga", 0.1667, 0.1667, 0.4377], ["Ga", 0.3333, 0.5, 0.4377], ["Ga", 0.5, 0.8333, 0.4377], ["Ga", 0.5, 0.3333, 0.4377], ["Ga", 0.6667, 0.6667, 0.4377], ["Ga", 0.8333, 1.0, 0.4377], ["Ga", 0.6667, 0.1667, 0.4377], ["Ga", 0.8333, 0.5, 0.4377], ["Ga", 0.0, 0.8333, 0.4377], ["Ga", 1.0, 0.3333, 0.4377], ["N", 0.0, 0.5, 0.4239], ["N", 0.1667, 0.8333, 0.4239], ["N", 0.0, 0.0, 0.4239], ["N", 0.1667, 0.3333, 0.4239], ["N", 0.3333, 0.6667, 0.4239], ["N", 0.3333, 0.1667, 0.4239], ["N", 0.5, 0.5, 0.4239], ["N", 0.6667, 0.8333, 0.4239], ["N", 0.5, 0.0, 0.4239], ["N", 0.6667, 0.3333, 0.4239], ["N", 0.8333, 0.6667, 0.4239], ["N", 0.8333, 0.1667, 0.4239], ["Ga", 0.0, 0.5, 0.3816], ["Ga", 0.1667, 0.8333, 0.3816], ["Ga", 0.0, 0.0, 0.3816], ["Ga", 0.1667, 0.3333, 0.3816], ["Ga", 0.3333, 0.6667, 0.3816], ["Ga", 0.3333, 0.1667, 0.3816], ["Ga", 0.5, 0.5, 0.3816], ["Ga", 0.6667, 0.8333, 0.3816], ["Ga", 0.5, 0.0, 0.3816], ["Ga", 0.6667, 0.3333, 0.3816], ["Ga", 0.8333, 0.6667, 0.3816], ["Ga", 0.8333, 0.1667, 0.3816], ["N", 0.1667, 0.6667, 0.3678], ["N", 0.3333, 1.0, 0.3678], ["N", 0.1667, 0.1667, 0.3678], ["N", 0.3333, 0.5, 0.3678], ["N", 0.5, 0.8333, 0.3678], ["N", 0.5, 0.3333, 0.3678], ["N", 0.6667, 0.6667, 0.3678], ["N", 0.8333, 1.0, 0.3678], ["N", 0.6667, 0.1667, 0.3678], ["N", 0.8333, 0.5, 0.3678], ["N", 0.0, 0.8333, 0.3678], ["N", 1.0, 0.3333, 0.3678], ["H", 0.3333, 1.0, 0.3457], ["H", 0.1667, 0.1667, 0.3457], ["H", 0.3333, 0.5, 0.3457], ["H", 0.5, 0.8333, 0.3457], ["H", 0.6667, 0.6667, 0.3457], ["H", 0.6667, 0.1667, 0.3457], ["H", 0.8333, 0.5, 0.3457], ["H", 0.0, 0.8333, 0.3457], ["H", 1.0, 0.3333, 0.3457], ["Ga", 0.0083, 0.5035, 0.9994], ["Ga", 0.1696, 0.8368, 0.9999], ["Ga", 0.0016, 0.0026, 0.9993], ["Ga", 0.1668, 0.3365, 0.0007], ["Ga", 0.3368, 0.6716, 0.9988], ["Ga", 0.3366, 0.1627, 0.9988], ["Ga", 0.4999, 0.4983, 0.0078], ["Ga", 0.6645, 0.8224, 0.9982], ["Ga", 0.5076, 0.0005, 0.001], ["Ga", 0.6692, 0.3477, 0.9976], ["Ga", 0.8424, 0.6691, 0.9994], ["Ga", 0.8341, 0.1748, 0.9985], ["N", 0.1708, 0.671, 0.0137], ["N", 0.3382, 0.9996, 0.0139], ["N", 0.1703, 0.1698, 0.0126], ["N", 0.3348, 0.5028, 0.0143], ["N", 0.5041, 0.8298, 0.0142], ["N", 0.4986, 0.331, 0.0144], ["N", 0.6719, 0.6629, 0.0141], ["N", 0.8309, 0.0, 0.0115], ["N", 0.6686, 0.1774, 0.0131], ["N", 0.8428, 0.5046, 0.0135], ["N", 0.0033, 0.8382, 0.0146], ["N", 0.002, 0.335, 0.0143], ["Ga", 0.1668, 0.6674, 0.0557], ["Ga", 0.3338, 0.9994, 0.0558], ["Ga", 0.1671, 0.1668, 0.0554], ["Ga", 0.3317, 0.5007, 0.0569], ["Ga", 0.5003, 0.8325, 0.0559], ["Ga", 0.5001, 0.3307, 0.0567], ["Ga", 0.6696, 0.6686, 0.0567], ["Ga", 0.8329, 0.0004, 0.0548], ["Ga", 0.6673, 0.1688, 0.0553], ["Ga", 0.835, 0.5006, 0.0555], ["Ga", 0.0008, 0.8341, 0.0561], ["Ga", 0.9993, 0.3334, 0.056], ["N", 0.0, 0.5, 0.0699], ["N", 0.1667, 0.8333, 0.0699], ["N", 0.0, 0.0, 0.0699], ["N", 0.1667, 0.3333, 0.0699], ["N", 0.3333, 0.6667, 0.0699], ["N", 0.3333, 0.1667, 0.0699], ["N", 0.5, 0.5, 0.0699], ["N", 0.6667, 0.8333, 0.0699], ["N", 0.5, 0.0, 0.0699], ["N", 0.6667, 0.3333, 0.0699], ["N", 0.8333, 0.6667, 0.0699], ["N", 0.8333, 0.1667, 0.0699], ["Ga", 0.0, 0.5, 0.1122], ["Ga", 0.1667, 0.8333, 0.1122], ["Ga", 0.0, 0.0, 0.1122], ["Ga", 0.1667, 0.3333, 0.1122], ["Ga", 0.3333, 0.6667, 0.1122], ["Ga", 0.3333, 0.1667, 0.1122], ["Ga", 0.5, 0.5, 0.1122], ["Ga", 0.6667, 0.8333, 0.1122], ["Ga", 0.5, 0.0, 0.1122], ["Ga", 0.6667, 0.3333, 0.1122], ["Ga", 0.8333, 0.6667, 0.1122], ["Ga", 0.8333, 0.1667, 0.1122], ["N", 0.1667, 0.6667, 0.126], ["N", 0.3333, 1.0, 0.126], ["N", 0.1667, 0.1667, 0.126], ["N", 0.3333, 0.5, 0.126], ["N", 0.5, 0.8333, 0.126], ["N", 0.5, 0.3333, 0.126], ["N", 0.6667, 0.6667, 0.126], ["N", 0.8333, 1.0, 0.126], ["N", 0.6667, 0.1667, 0.126], ["N", 0.8333, 0.5, 0.126], ["N", 0.0, 0.8333, 0.126], ["N", 1.0, 0.3333, 0.126], ["Ga", 0.1667, 0.6667, 0.1683], ["Ga", 0.3333, 1.0, 0.1683], ["Ga", 0.1667, 0.1667, 0.1683], ["Ga", 0.3333, 0.5, 0.1683], ["Ga", 0.5, 0.8333, 0.1683], ["Ga", 0.5, 0.3333, 0.1683], ["Ga", 0.6667, 0.6667, 0.1683], ["Ga", 0.8333, 1.0, 0.1683], ["Ga", 0.6667, 0.1667, 0.1683], ["Ga", 0.8333, 0.5, 0.1683], ["Ga", 0.0, 0.8333, 0.1683], ["Ga", 1.0, 0.3333, 0.1683], ["N", 0.0, 0.5, 0.1821], ["N", 0.1667, 0.8333, 0.1821], ["N", 0.0, 0.0, 0.1821], ["N", 0.1667, 0.3333, 0.1821], ["N", 0.3333, 0.6667, 0.1821], ["N", 0.3333, 0.1667, 0.1821], ["N", 0.5, 0.5, 0.1821], ["N", 0.6667, 0.8333, 0.1821], ["N", 0.5, 0.0, 0.1821], ["N", 0.6667, 0.3333, 0.1821], ["N", 0.8333, 0.6667, 0.1821], ["N", 0.8333, 0.1667, 0.1821], ["Ga", 0.0, 0.5, 0.2244], ["Ga", 0.1667, 0.8333, 0.2244], ["Ga", 0.0, 0.0, 0.2244], ["Ga", 0.1667, 0.3333, 0.2244], ["Ga", 0.3333, 0.6667, 0.2244], ["Ga", 0.3333, 0.1667, 0.2244], ["Ga", 0.5, 0.5, 0.2244], ["Ga", 0.6667, 0.8333, 0.2244], ["Ga", 0.5, 0.0, 0.2244], ["Ga", 0.6667, 0.3333, 0.2244], ["Ga", 0.8333, 0.6667, 0.2244], ["Ga", 0.8333, 0.1667, 0.2244], ["N", 0.1667, 0.6667, 0.2382], ["N", 0.3333, 1.0, 0.2382], ["N", 0.1667, 0.1667, 0.2382], ["N", 0.3333, 0.5, 0.2382], ["N", 0.5, 0.8333, 0.2382], ["N", 0.5, 0.3333, 0.2382], ["N", 0.6667, 0.6667, 0.2382], ["N", 0.8333, 1.0, 0.2382], ["N", 0.6667, 0.1667, 0.2382], ["N", 0.8333, 0.5, 0.2382], ["N", 0.0, 0.8333, 0.2382], ["N", 1.0, 0.3333, 0.2382], ["H", 0.3333, 1.0, 0.2602], ["H", 0.1667, 0.1667, 0.2602], ["H", 0.3333, 0.5, 0.2602], ["H", 0.5, 0.8333, 0.2602], ["H", 0.6667, 0.6667, 0.2602], ["H", 0.6667, 0.1667, 0.2602], ["H", 0.8333, 0.5, 0.2602], ["H", 0.0, 0.8333, 0.2602], ["H", 1.0, 0.3333, 0.2602], ["O", 0.3102, 0.6418, 0.9601], ["O", 0.2752, 0.5001, 0.7772], ["Y", 0.6434, 0.5824, 0.9346], ["Si", 0.9715, 0.5187, 0.6805], ["O", 0.6736, 0.3496, 0.8529], ["O", 0.4589, 0.6585, 0.8599], ["Y", 0.6782, 0.1777, 0.6759], ["Y", 0.7804, 0.2469, 0.7433], ["Y", 0.0522, 0.7143, 0.8155], ["Y", 0.9917, 0.1479, 0.674], ["Si", 0.9165, 0.7019, 0.8926], ["O", 0.2997, 0.911, 0.8966], ["Y", 0.0666, 0.8748, 0.7254], ["O", 0.5828, 0.4389, 0.6931], ["O", 0.1934, 0.2675, 0.7011], ["O", 0.654, 0.7797, 0.959], ["O", 0.155, 0.8534, 0.9605], ["O", 0.5539, 0.6337, 0.798], ["O", 0.9514, 0.4822, 0.8293], ["O", 0.873, 0.7149, 0.9603], ["O", 0.272, 0.7764, 0.8385], ["Y", 0.1902, 0.9913, 0.87], ["O", 0.4654, 0.8574, 0.789], ["O", 0.1393, 0.6202, 0.7878], ["Si", 0.1903, 0.003, 0.6557], ["Si", 0.5087, 0.2916, 0.8463], ["Y", 0.4452, 0.9469, 0.7442], ["O", 0.0068, 0.8464, 0.9134], ["O", 0.3585, 0.5836, 0.7194], ["O", 0.9375, 0.7215, 0.7562], ["O", 0.8326, 0.3956, 0.6963], ["O", 0.1786, 0.8577, 0.6429], ["O", 0.4311, 0.4505, 0.9224], ["Y", 0.298, 0.4676, 0.679], ["Y", 0.0279, 0.4874, 0.8717], ["Y", 0.3538, 0.6537, 0.8118], ["O", 0.5387, 0.1423, 0.7132], ["O", 0.9875, 0.6654, 0.6939], ["O", 0.8537, 0.9681, 0.763], ["Y", 0.7781, 0.5566, 0.7245], ["Y", 0.8188, 0.3644, 0.9323], ["Si", 0.5219, 0.8469, 0.6579], ["O", 0.4173, 0.33, 0.7528], ["O", 0.9175, 0.5665, 0.9057], ["O", 0.945, 0.9713, 0.7064], ["O", 0.5251, 0.9776, 0.9628], ["O", 0.8267, 0.1376, 0.7043], ["O", 0.7544, 0.6018, 0.6469], ["Y", 0.2838, 0.1721, 0.7868], ["Y", 0.7034, 0.9953, 0.7988], ["O", 0.2233, 0.9869, 0.689], ["O", 0.3676, 0.7043, 0.6484], ["Y", 0.6989, 0.9814, 0.9398], ["O", 0.6797, 0.6872, 0.7375], ["O", 0.5122, 0.9825, 0.645], ["O", 0.237, 0.7926, 0.7267], ["O", 0.3227, 0.1438, 0.6438], ["Y", 0.6554, 0.6617, 0.8422], ["Y", 0.3182, 0.4381, 0.8764], ["O", 0.0189, 0.9973, 0.959], ["Y", 0.2526, 0.2493, 0.934], ["O", 0.1075, 0.211, 0.7892], ["O", 0.0313, 0.4957, 0.9593], ["O", 0.1227, 0.5341, 0.6907], ["Y", 0.6669, 0.1688, 0.8749], ["Y", 0.401, 0.991, 0.8156], ["Y", 0.0409, 0.161, 0.7447], ["O", 0.5221, 0.8693, 0.6923], ["O", 0.1855, 0.0772, 0.7446], ["O", 0.8049, 0.2308, 0.7949], ["Y", 0.4249, 0.0409, 0.9309], ["Y", 0.2405, 0.7722, 0.6818], ["O", 0.8303, 0.1633, 0.646], ["O", 0.1764, 0.4484, 0.8448], ["O", 0.1723, 0.3635, 0.9606], ["O", 0.1814, 0.497, 0.9112], ["Y", 0.7898, 0.7615, 0.7813], ["O", 0.4734, 0.4136, 0.8529], ["O", 0.7545, 0.6708, 0.8926], ["O", 0.0465, 0.0046, 0.646], ["O", 0.1914, 0.9745, 0.8216], ["O", 0.683, 0.4305, 0.962], ["O", 0.8255, 0.1879, 0.9594], ["O", 0.7661, 0.8642, 0.8225], ["O", 0.4784, 0.4694, 0.6456], ["Y", 0.0533, 0.374, 0.8004], ["O", 0.0075, 0.3493, 0.7501], ["O", 0.6308, 0.3282, 0.646], ["O", 0.4961, 0.2576, 0.8117], ["O", 0.3834, 0.0495, 0.7722], ["O", 0.9782, 0.5195, 0.6458], ["Si", 0.6155, 0.4626, 0.6588], ["O", 0.6496, 0.8333, 0.6454], ["Y", 0.4625, 0.538, 0.7551], ["Y", 0.7327, 0.9081, 0.7213], ["Si", 0.0162, 0.8527, 0.9484], ["O", 0.0058, 0.7537, 0.8633], ["O", 0.1473, 0.3326, 0.6458], ["Y", 0.748, 0.4001, 0.8057], ["O", 0.2119, 0.1895, 0.8909], ["O", 0.6615, 0.0199, 0.7511], ["O", 0.3521, 0.161, 0.9596], ["O", 0.8089, 0.6237, 0.8142], ["O", 0.5874, 0.9699, 0.9035], ["O", 0.4235, 0.1387, 0.8615], ["O", 0.7434, 0.4138, 0.7577], ["Si", 0.1772, 0.5066, 0.946], ["Y", 0.1748, 0.5682, 0.7434], ["O", 0.5762, 0.9984, 0.8421], ["Y", 0.4246, 0.8298, 0.8735], ["Y", 0.3757, 0.2103, 0.7153], ["O", 0.6118, 0.2224, 0.9167], ["O", 0.8761, 0.2966, 0.892]]}, "definitions": "The barrier for holes is the channel's valence edge less the insulator's, and that for electrons is the insulator's conduction edge less the channel's. By our own rule, the glass's valence edge passes over one filled level for every 20 anions, which in oxides usually puts it 0.2 to 0.7 eV under the highest, and with nitrogen can put it further. Its conduction edge passes over up to as many empty levels that are spread over fewer than ten atoms.", "run_times": ["r²SCAN and HSE06 on the channel's crystal (4 atoms): 11 s on 16 vCPUs (Intel Xeon).", "melt, quench and vibrations of the glass with PET-MAD, 6 runs (104 atoms): 2,905 to 3,006 s each on 4 vCPUs (AMD EPYC).", "r²SCAN relaxation of the glass in the DFT code, 6 runs (104 atoms): 149 to 583 s each on 16 vCPUs (AMD EPYC, Intel Xeon).", "levels of the glass in the DFT code, once with HSE06 and twice with dielectric-dependent PBE0, 6 runs (104 atoms): 224 to 432 s each on 16 vCPUs (AMD EPYC, Intel Xeon).", "melt and quench of the insulator on the channel with PET-MAD, 10 runs (281 atoms): 1,035 to 2,093 s each on 16 vCPUs (AMD EPYC).", "r²SCAN relaxation of the stack in the DFT code, 10 runs (371 atoms): 319 to 1,442 s each on 16 vCPUs (AMD EPYC, Intel Xeon)."]}